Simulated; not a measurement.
{"formula": "Np6PuN12", "space_group": "R-3", "property": "plasma frequency and Fermi velocity", "method": {"name": "r²SCAN", "program": "The DFT code and BoltzTraP2 26.3.1", "known_error": "In our tests on 28 metals, its plasma frequencies missed the measured ones by 13% in the median and were mostly too high, most of all in the magnets Fe and FeSn, at 1.7 and 2.6 times the measured."}, "notes": ["BoltzTraP2 interpolated the bands from 426 irreducible k-points. The sums over the Fermi surface are at 300 K, without spin–orbit coupling. The plasma frequency is Drude's, unscreened. All electrons are taken to have one mean free path λ, which isn't calculated. Correlations that make electrons heavier are left out.", "In reality an actinide's 5f bands are much changed by spin–orbit coupling and by correlation, which are left out, so these figures are only a rough guide wherever those bands reach the Fermi level.", "These are the figures of the magnetic order that is given, and can change much with that order.", "The remaining notes are on the crystal's structure and ground state.", "A partly filled 5f shell has several states in r²SCAN, and a calculation can end in one that is up to 0.1 eV per atom above the lowest, with another gap and another ranking of the magnetic orders. In our tests, r²SCAN's volumes for metals with moments on uranium, plutonium or americium ran from 6% too small to 15% too large.", "The ground state's moments on neptunium and plutonium are the spins alone, without the orbital moments that spin–orbit coupling brings. The real moments on neptunium and plutonium, and their order, may be quite different, and in many such metals they vanish.", "r²SCAN can give a metal moments that are too large, or that the real one lacks, and can choose the wrong order."], "caution": "Some of these results are doubtful; see the notes after them.", "structure": {"cell": {"a": 9.953, "c": 9.125}, "sites": [["Np", "18f", 0.0456, 0.2551, 0.6588], ["Pu", "3a", 0, 0, 0], ["N", "18f", 0.0294, 0.2254, 0.3999], ["N", "18f", 0.0396, 0.2122, 0.8899]], "relaxed_in": "r²SCAN", "starting_structure": "a calculated one from the Alexandria database"}, "values": {"plasma_frequency_eV": 0.78, "rms_fermi_velocity_1e5_m_per_s": 1.22, "resistivity_times_mean_free_path_1e-16_ohm_m2": 106, "lowest_plasma_frequency_eV": 0.73, "highest_plasma_frequency_eV": 0.87, "resistivity_times_mean_free_path_along_best_axis_1e-16_ohm_m2": 93.7, "resistivity_times_mean_free_path_along_worst_axis_1e-16_ohm_m2": 113, "spin_polarisation_of_current_percent": 100}, "ground_state": {"method": "r²SCAN", "program": "dft", "energy_above_hull_meV_per_atom": 20, "magnetic_order": "ferromagnetic"}, "notes_on_the_results": {"notes": ["The plasma frequency is 0.73 eV in the ab plane and 0.87 along c, with a root mean square of 0.78.", "The resistivity times λ is 113 × 10⁻¹⁶ Ω m² in the ab plane and 93.7 along c, with a harmonic mean of 106.", "The mean plasma frequency is 0.78 eV for the majority spin and 0.00 eV for the minority spin, which add in squares. In these sums the two spins have 0.22 and 0.00 states per eV and atom. With one relaxation time, the current's spin polarisation is 100%, in favour of the majority spin.", "In this method it has few carriers, whose number rests on a slight overlap of the bands, so these figures are only rough.", "The remaining notes are on the crystal's structure and ground state.", "Spin–orbit coupling, which is left out, splits the 5f bands of neptunium and plutonium, and DFT can miss strong correlation in them, so the real states at the Fermi level may be quite different."]}, "run_times": {"this_property": ["r²SCAN single point with band energies, 14 runs (19 atoms, 325 k-points, spin-polarised): from 1.7 min (bands at 213 k-points) to 8.6 min (bands at 320 k-points) on 16 vCPUs, summing to 53 min.", "BoltzTraP2, band interpolation and Boltzmann transport, 3 runs (19 atoms): from 4 s (10 bands, 60 irreducible k-points) to 5 s (11 bands, 426 irreducible k-points) on 4 vCPUs (Intel Xeon), summing to 13 s.", "Together these used 14 vCPU-hours."]}}